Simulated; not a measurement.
{"formula": "HfTaW", "space_group": "Imma", "property": "optical response and colour of a metal", "method": {"name": "r²SCAN", "program": "dft", "known_error": "In our tests on 21 metals, its reflectance near 633 nm missed the measured one by 4 percentage points in the median, but by 19 to 28 in copper, TiN and AuAl₂, and in an earlier test by 38 in VN."}, "notes": ["The spectrum is that of independent particles, without local fields or spin–orbit coupling. The free electrons' damping isn't calculated, but taken as 0.1 eV. The transitions between bands are smeared by 0.1 eV, and their lifetimes, which would smooth peaks and dips, are left out.", "A reflectance is a flat surface's at normal incidence, and the colour is that of its mirror reflection in daylight. They and ε are means over polarisations. The film is free-standing and has that mean ε, and the sunlight is AM1.5G. The sphere is far smaller than the wavelength, and a value for a range is a mean over photon energy. The dip is the lowest clear local minimum from 390 to 750 nm, and its place is only rough.", "The lowest plasmon is taken as the first energy at which ε₁ rises through zero with an ε₂ under 2, or under 5 if that zero is sharp. The strongest peak of energy loss can lie far higher. Over 8 eV ε₁ often grazes zero, so the plasmon can be many eV wide, and another zero could have counted. Its energy hasn't been tested against measurement."], "values": {"unscreened_plasma_energy_of_free_electrons_eV": 4.46, "least_unscreened_plasma_energy_over_polarisations_eV": 4.13, "polarisation_of_plasmon_and_onset": "along a", "lowest_plasmon_eV": 20.04, "interband_onset_eV": null, "reflectance_percent": {"450 nm": 62, "550 nm": 57, "633 nm": 54, "650 nm": 53}, "permittivity_at_633_nm": {"ε1": 11, "ε2": 26}, "dip_in_reflectance": {"wavelength_nm": 680, "reflectance_percent": 52}, "interband_ε2": {"0.5 eV": 51, "0.75 eV": 40, "1 eV": 36, "1.25 eV": 33, "1.5 eV": 26, "2 eV": 27, "3 eV": 21, "5 eV": 9.9}, "colour_CIELAB": {"L*": 80, "a*": -1, "b*": -4, "C*": 4}, "sunlight_absorbed_by_an_opaque_piece_percent": 40, "daylight_through_a_10_nm_film_percent": 14, "width_of_hyperbolic_range_eV": 0.0, "absorption_of_a_small_sphere_in_water_um2_per_um3": {"400 to 700 nm": 9.3, "700 to 1350 nm": 4.7}, "mean_interband_ε2_from_800_to_2500_nm": 36}, "structure": {"cell": {"a": 5.351, "b": 5.551, "c": 7.654}, "sites": [["Hf", "4e", 0, 0.25, 0.6238], ["Ta", "4a", 0, 0, 0], ["W", "4c", 0.25, 0.25, 0.25]], "relaxed_in": "r²SCAN", "starting_structure": "a calculated one from the Alexandria database"}, "ground_state": {"method": "r²SCAN", "program": "dft", "energy_above_hull_meV_per_atom": 14, "magnetic_order": "none"}, "notes_on_the_results": {"notes": ["The DFT code found the electrons' ground state again for the spectrum, with its own PAW datasets, at the structure that an earlier build had relaxed. Since the spectrum nears the absorption edge of a shell in those datasets' cores, the DFT code then generated new datasets on the fly, with more valence electrons, and repeated the SCF. The spectrum is from those. The spectrum's ε₁ includes, at each photon energy, the part from the empty bands above those that are summed, and from the atoms' cores where their datasets allow that.", "The free electrons' plasma energy is 4.46 eV (4.9 along a, 4.3 along b and 4.1 along c). The plasmon is given for light polarised along a, where the crystal conducts best. That polarisation's ε₁ first rises through zero at 1.62 eV, but with an ε₂ of 25 that is too damped to count as a plasmon. The lowest zero that is sharp, or has little loss, is the plasmon at 20.04 eV.", "Up to 8 eV, the mean ε₂ of the transitions between bands has a local peak of 30 at 2.5 eV. For light polarised along a, the ε₂ of the transitions between bands is already over 1 at 0.3 eV, the lowest energy that is looked at, so no onset is given. A clear window, in which it stays under 1 just above the plasmon, is looked for only where the plasmon lies under 5 eV.", "The absorption of a small sphere of it in water has no strong, clear peak between 0.5 and 5 eV, but rises to 51 μm² per μm³ by 5 eV. The sphere's plasmon needs ε₁ near −3.5 and a small ε₂.", "From 5.20 eV to 5.91 eV, ε₁ is negative for one polarisation and positive for another, and that is the widest of several such stretches. But to count as hyperbolic it has to be larger in size than ε₂ in both, and no such range is 0.05 eV wide. Within that stretch it comes nearest at 5.56 eV, where ε is −1.5 + 7.9i along a, 0.41 + 9.7i along b and −1.4 + 8.2i along c."]}, "run_times": {"this_property": ["r²SCAN single point with independent-particle optics (6 atoms, 8×8×8 k-mesh, 65 empty bands, k·p interpolation between the k-points): 79 s on 16 vCPUs (Intel Xeon)."]}}